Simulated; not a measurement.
{"formula": "TlGdTe2", "space_group": "R-3m", "property": "lattice thermal conductivity", "of": {"temperature_K": 600}, "method": {"name": "the phonons' Boltzmann equation with three-phonon, four-phonon and isotope scattering but none by spins, and wave-like tunnelling between branches, on forces from r²SCAN+rVV10", "program": "The DFT code, phono3py 4.13 and FourPhonon 1.3, with our own scripts for the force constants", "known_error": "In our tests near 300 K, some in PBEsol, crystals that were too anharmonic for this method or had imaginary modes came out at 0.3 to 4 times the measured value."}, "notes": ["The crystal is taken as perfectly ordered, and any mixing of its elements on one kind of site, as in a solid solution, would usually lower the conductivity, and greatly if their masses differ widely.", "Wavevectors q are in the reciprocal axes of the conventional cell.", "The vibrations are calculated without spin–orbit coupling, which can shift them with such heavy atoms.", "The remaining notes are on the crystal's structure and ground state.", "Without spin–orbit coupling, a narrow gap in r²SCAN+rVV10 of a compound of Sb, Te, Hg or Tl can be too wide as well as too narrow.", "With spin–orbit coupling a gap in r²SCAN+rVV10 is usually too narrow, so it needn't be nearer the real one than the gap without.", "r²SCAN+rVV10 can choose the wrong magnetic order, or give one to a crystal that really has none."], "caution": "Some of these results are doubtful; see the notes after them.", "structure": {"cell": {"a": 4.447, "c": 24.242}, "sites": [["Tl", "3a", 0, 0, 0], ["Gd", "3b", 0, 0, 0.5], ["Te", "6c", 0, 0, 0.2392]], "relaxed_in": "r²SCAN+rVV10", "starting_structure": "a calculated one from the Materials Project"}, "values": {"conductivity_W_per_m_K": null}, "ground_state": {"method": "r²SCAN+rVV10", "program": "dft", "energy_above_hull_meV_per_atom": 0, "magnetic_order": "antiferromagnetic"}, "notes_on_the_results": {"notes": ["The conductivity isn't settled, since in displacements as large as thermal motion's at 600 K the cubic forces are 31.1% of the harmonic ones, and we trust force constants of the lattice at rest only up to 30%. Its phonons' widths are on average 7.7% of their frequencies. The fitted force constants give no imaginary phonon.", "The solution itself came to 0.64 W/(m K), as a mean over directions. That and the figures below may be far off, and count as no values. In our tests, crystals that were too anharmonic mostly came out at 0.4 to 0.9 times their measured conductivities, but CuI at 4 times. The force constants were fitted to the forces in 78 randomly displaced supercells, with Born charges found by perturbation theory with PBEsol, on the crystal as relaxed in that.", "By direction, the solution came to 0.67 W/(m K) in the plane of a and b, and 0.57 along c.", "The forces are those of the antiferromagnetic state that was calculated, at 0 K. Its spins then have less symmetry than the crystal, so the fit averages the force constants over their domains, and misses the harmonic forces by 1.5%. Heat that the spins carry is left out, and so is their scattering of phonons. That scattering would lower the lattice's part, above all where the spins are disordered. In our test at 300 K, MnF₂, MnO and MnTe, and NiO and Fe₂O₃ with a U, came out at 0.7 to 1.4 times their measured conductivities, but Cr₂O₃ at 3.4 times.", "The heat capacity is 1.19 MJ/(m³ K). In displacements as large as classical thermal motion's, the cubic forces are 31% of the harmonic ones. The strongest bonds set that figure, which says little of a loosely held atom. Over all the modes, most of which carry little heat, the phonons' widths are on average 7.7% of their frequencies. Four-phonon collisions make 26% of the scattering of those that carry the heat.", "Half of the heat is carried by phonons below 27 cm⁻¹, and nine tenths below 93, in a spectrum that reaches 158. Half is carried by free paths of over 8.3 nm, in modes that hold 1.7% of the heat capacity. Half is carried by phonons that are faster than 1.4 km/s, and half by those that live longer than 5.1 ps. These medians follow whichever modes still carry the heat, so more scattering can raise them.", "By frequency, in steps of 20 cm⁻¹ from zero, the shares of the heat are 35, 40, 7, 8, 1, 2 and 6%, with 1% above 140. By branch, counted from the lowest at each wavevector, the first 6 carry 36, 24, 16, 3, 6 and 5%, and the other 6 together 10%.", "These are the 8 modes with the largest shares of the heat on this mesh of 3,969 wavevectors, each with its number of equivalent wavevectors, its frequency, speed and lifetime, and their joint share: branch 3 at q = (1/21, 0, 0), ×6, 12 cm⁻¹, 3.2 km/s, 24 ps, 3.4%; branch 1 at q = (0, 1/21, 1/3), ×6, 9 cm⁻¹, 1.6 km/s, 99 ps, 3.3%; branch 2 at q = (1/21, 0, 1/3), ×6, 9 cm⁻¹, 1.8 km/s, 71 ps, 3.0%; branch 3 at q = (0, 0, 1/3), ×2, 13 cm⁻¹, 2.7 km/s, 50 ps, 2.3%; branch 1 at q = (1/21, 0, 0), ×6, 7 cm⁻¹, 2.0 km/s, 40 ps, 2.2%; branch 1 at q = (1/21, 0, 1/3), ×6, 8 cm⁻¹, 1.4 km/s, 69 ps, 2.0%; branch 2 at q = (1/21, 0, 0), ×6, 7 cm⁻¹, 2.1 km/s, 28 ps, 1.8%; branch 1 at q = (1/21, 1/21, 0), ×6, 9 cm⁻¹, 1.2 km/s, 100 ps, 1.7%. The modes nearest Γ also stand for the longer waves that the mesh misses, so their shares, and those of the lowest frequencies, depend on the mesh. The four-phonon rates are sampled at random, so the lifetime and share of a mode that is scattered mostly that way can be far off.", "It would be 38% higher without four-phonon scattering, the same with one isotope of each element, and 1% lower by relaxation times, which treat every collision as resisting the flow. Tunnelling between modes gives 16% of it, or 0.10 W/(m K), which is left out of the shares of the heat above. Our own correction for the longest sound waves, which phono3py's mesh samples poorly, gives 7% of the conductivity. In grains of 100 nm, whose walls scatter every phonon, it is 0.54 W/(m K), or 84% as much. That includes 0.10 W/(m K) of tunnelling, which was calculated again with the walls' scattering added to the modes' widths. Of the heat in those grains, tunnelling aside, half is carried below 30 cm⁻¹ and nine tenths below 111, and the lowest three branches carry 71%. With tunnelling, the conductivity within such a grain is 0.58 W/(m K) along a, 0.58 along b and 0.45 along c. Tunnelling isn't calculated again for the mean values without four-phonon scattering and with one isotope of each element, but is held at 0.10 W/(m K).", "By the fitted force constants, the lowest optical mode at Γ is 44 cm⁻¹, moving the atoms mostly perpendicular to c, with 66% of its kinetic energy on Tl, 18% on Gd and 16% on Te; and the lowest mode of the waves that double the cell, at q = (0, 1/2, 1), is 32 cm⁻¹, with 67% of its kinetic energy on Tl, 20% on Te and 13% on Gd. Under 40 cm⁻¹ the fit can be off by tens of cm⁻¹, and can hide a weak instability. A mode can be low because its atoms are heavy, so these shares needn't show which atom is held most loosely.", "At 600 K its phonons are strongly damped. Heat then also shifts their frequencies, which is left out, and can change the value by a third or more.", "A separate calculation of its harmonic spectrum, by frozen waves, found no imaginary mode at its own wavevectors."]}, "run_times": {"this_property": ["Drawing of randomly displaced supercells: 1 s on 4 vCPUs (AMD EPYC).", "r²SCAN+rVV10 single point, 82 runs (spin-polarised): from 13 s (24 atoms, 2×2×2 k-mesh) to 85 s (40 atoms, 18 k-points) on 16 vCPUs (AMD EPYC), summing to 39 min.", "PBEsol single point, 2 runs (8 atoms, spin-polarised): 10 s (36 k-points) and 28 s (192 k-points) on 4 vCPUs (AMD EPYC).", "PBEsol relaxation, 2 runs (8 atoms, spin-polarised): 14 s (80 k-points, 6 steps) and 16 s (162 k-points, 4 steps) on 16 vCPUs (AMD EPYC).", "PBEsol single point with band energies (8 atoms, 162 k-points, bands at 142 k-points, spin-polarised): 17 s on 16 vCPUs (AMD EPYC).", "PBEsol single point with band energies (8 atoms, 162 k-points, bands at 21 k-points, spin-polarised): 30 s on 4 vCPUs (AMD EPYC).", "PBEsol DFPT permittivity and Born charges with their ground state (8 atoms, 162 k-points, 576-point k-mesh for the field's response in a reduced basis, spin-polarised): 7.8 min on 16 vCPUs (AMD EPYC).", "phono3py and FourPhonon, phonon Boltzmann transport with three-phonon scattering and randomly sampled four-phonon processes, after a fit of force constants to given forces (4 atoms, 3,969 three-phonon q-points): 3.1 min on 16 vCPUs (AMD EPYC).", "Together these used 14 vCPU-hours."]}}